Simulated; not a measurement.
{"formula": "Cs2Cd3ZnF12", "space_group": "R-3m", "property": "magnetic ordering temperature, exchange couplings and magnons", "method": {"name": "r²SCAN linear response, with a classical Monte Carlo", "program": "The DFT code and UppASD 6.0.2", "known_error": "Our tests had too few crystals with such spins to give its error, but a weak ferromagnet's temperature can be over ten times too high."}, "notes": ["These values belong to the calculated collinear order, which may well not be the real one, and another order would have others.", "The spins are turned slightly, with all the electrons free to relax, and the energy is mapped on E = −Σ J e·e over pairs of unit vectors, so a positive J favours parallel spins.", "The response is on a k-mesh of 343 points, with 192 empty bands and a smearing of 0.1 eV.", "The Curie–Weiss temperature is much rougher than an ordering temperature, and can have the wrong sign where couplings compete.", "An element's sites are numbered as they come in the structure.", "The remaining notes are on the crystal's structure and ground state.", "Without a U, r²SCAN can turn an insulating oxide or halide with moments into a metal.", "r²SCAN can give a metal moments that are too large, or that the real one lacks, and can choose the wrong order."], "caution": "Some of these results are doubtful; see the notes after them.", "values": {"curie_temperature_K": null}, "structure": {"cell": {"a": 7.761, "c": 18.816}, "sites": [["Cs", "6c", 0, 0, 0.3614], ["Cd", "9d", 0.5, 0, 0.5], ["Zn", "3a", 0, 0, 0], ["F", "18h", 0.1193, 0.8807, 0.9432], ["F", "18h", 0.1327, 0.8673, 0.2035]], "relaxed_in": "r²SCAN", "starting_structure": "a calculated one from the Alexandria database"}, "ground_state": {"method": "r²SCAN", "program": "dft", "energy_above_hull_meV_per_atom": 40, "magnetic_order": "ferromagnetic"}, "notes_on_the_results": {"notes": ["None of the figures below is given as a value, since its spins lie on molecules or small clusters, whose atoms turn together, and the model takes each atom for a spin of its own.", "An oxide or a halide without a gap is often a false metal, whose couplings can be far from the real crystal's.", "In this calculation it is a metal. Its spins are Zn 0.58 and F1 0.23 μB, with what they induce around them. The moments on Cd (0.11 μB) and F2 (0.12 μB) count as induced, and not as spins.", "The chief couplings in meV, each with the first atom's number of such neighbours: Zn–F1 +41.6 (6 at 1.93 Å); F1–F1 +0.26 (2 at 2.67 Å), −2.4 (2 at 2.78 Å), +11.9 (1 at 3.85 Å), +9.4 (1 at 4.33 Å), +1.0 (2 at 4.98 Å), +0.5 (4 at 5.71 Å).", "All of one atom's couplings add up to: Zn +240, F1 +61.5 meV. The model fades them out between 7 and 14 Å, and each sum is of the faded ones, though the chief couplings are given whole.", "In the model this order is stable against every small turn, so no spiral, canting or other order lies lower.", "In a classical Monte Carlo (UppASD) it orders at 102 K, against 418 K in mean field. Many other orders have almost the same energy, and the order in which the simulated sample began may only be frozen in, so the Monte Carlo's figure is an upper bound. The Curie–Weiss temperature is +413 K.", "Magnons, by UppASD's linear spin-wave theory without anisotropy: their band is 1230 meV wide, and the stiffness D of ħω = Dq² is 372 meV Å², the geometric mean of three principal values that run from 350 to 430. That is an exchange stiffness A of 0.91 pJ/m. The higher magnons would be broadened by the electrons' spin flips. The model holds these small moments at a fixed size, so its magnons may be far off.", "The remaining notes are on the crystal's structure and ground state.", "The Zn ions lie on a symmetry axis and, by a rough count from the net moment, may have their d level partly filled. Uniform strains that split it led to no clearly lower state, but no run started from a Jahn–Teller distortion that alternates from ion to ion. So r²SCAN could have missed a gap that needs such a distortion, or an order of the orbitals or charges.", "The ground state's Fermi level lies about 0.5 eV below a gap of about 4.5 eV, with 2 holes between them for every 18 atoms."]}, "run_times": {"this_property": ["r²SCAN single point (18 atoms, 4×4×4 k-mesh, spin-polarised, light settings): 20 s on 4 vCPUs (Intel Xeon).", "r²SCAN single point with exchange couplings (18 atoms, 7×7×7 k-mesh, spin-polarised): 1.7 h on 16 vCPUs (Intel Xeon).", "UppASD, classical Heisenberg Monte Carlo temperature scan with the model's ground state and spin waves (7 spins and 861 couplings per cell, supercells of some thousands of spins): 28 s on 16 vCPUs (AMD EPYC).", "Together these used 27 vCPU-hours."]}}